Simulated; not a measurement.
{"formula": "MgCN2", "space_group": "R-3m", "property": "Bader charges", "method": {"name": "r²SCAN, with Bader's analysis of the density", "program": "our DFT code", "known_error": "In our tests on over 100 crystals, our DFT code's and VASP's mean charges of an element differed by 0.01 e in the median, and by about 0.3 e at most, in perchlorates, where our DFT code's match a calculation with all the electrons."}, "notes": ["A Bader charge is not an oxidation state: in a salt it's usually smaller, and in an alloy it also counts how the atoms share the space.", "Our own script averages the atoms' charges, and gives any maximum of the density on a bond between two like atoms of a non-metal or metalloid to those atoms.", "The remaining notes are on the crystal's structure and ground state.", "The gap in r²SCAN is typically 20 to 30% too narrow, by our tests."], "caution": "The crystal's structure or ground state is in some doubt; see the notes after the results.", "structure": {"cell": {"a": 3.264, "c": 14.125}, "sites": [["Mg", "3a", 0, 0, 0], ["C", "3b", 0, 0, 0.5], ["N", "6c", 0, 0, 0.4134]], "relaxed_in": "r²SCAN", "starting_structure": "a calculated one from the Materials Project"}, "values": {"mean_charges_e": {"Mg": 1.75, "C": 1.8, "N": -1.78}, "mean_basin_volumes_Å3": {"Mg": 5.0, "C": 6.0, "N": 16.2}}, "ground_state": {"method": "r²SCAN", "program": "our DFT code", "energy_above_hull_meV_per_atom": 0, "magnetic_order": "none"}, "notes_on_the_results": {"notes": ["The remaining notes are on the crystal's structure and ground state.", "Learned potentials relaxed some other structures of this formula and put them higher, and DFT didn't calculate them, so one may still be lower."]}, "run_times": {"this_property": ["Our DFT code, r²SCAN single point with Bader charges (4 atoms, 864 k-points): 2 s on 4 vCPUs (AMD EPYC)."]}}